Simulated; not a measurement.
{"property": "capture of carriers at a defect's level", "host": "bixbyite Y₂O₃", "formula": "Y2O3", "space_group": "Ia-3", "defect": "Zn on a site of Y", "symbol": "Zn_Y", "level": "(0/-1)", "lies_on": "site 2 of Y's 2 kinds (6 O at a mean 2.28 Å in the crystal)", "series": ["Capture at the levels of Zn_Y in bixbyite Y₂O₃", "Capture at the (0/-1) level of Zn_Y in bixbyite Y₂O₃, alone and with a neighbouring defect", "Capture at the (0/-1) level of defects on a site of Y in bixbyite Y₂O₃", "Capture at the (0/-1) level of Zn on a cation's site, in several hosts"], "method": "Every value is calculated by DFT, and not measured, in our plane-wave PAW DFT code. Each is under its method's name: the screened hybrid HSE06; DD-r²SCAN, which is r²SCAN with a share of 1/ε∞ = 0.267 of unscreened exact exchange; the middle-range hybrid HISS; or plain r²SCAN, whose gap is too narrow. The cell has 160 sites, on r²SCAN's lattice, with one mean-value k-point and smooth cutoffs centred on 510 eV (HSE06 and HISS) and 540 eV (DD-r²SCAN and r²SCAN). Each charge's start came from a search of many sites, shapes and spins in r²SCAN and HSE06, on an earlier build. HSE06 relaxed those starts. To find two states that a downhill path joins, one charge's structure is then given the other charge and relaxed. Each method relaxed both states at those spins, and followed each along the line through the minima, with closed shells kept unpolarised. Lower electronic states were searched for at both minima's structures, and not at the other points. The points take a looser SCF tolerance than the default, which moved a test's energy by under 0.2 meV. Where the carrier leaves its orbital on the defect, the difference of the two curves is extended as a straight line. Levels have Kumagai and Oba's correction (Phys. Rev. B 89, 195205), and count from that method's own band edges. The ions beyond the cell are added, as a second vibration that a point charge displaces, to the relaxation energies, Huang–Rhys factors, light, barriers and cross-sections. Cross-sections follow Alkauskas, Yan and Van de Walle (Phys. Rev. B 90, 075202), on each method's anharmonic curves. All take HSE06's electron–phonon coupling with the bands within 26 meV of the edge, uncorrected for the cell's charge, and a point charge's Sommerfeld factor at HSE06's harmonic mean mass. That analysis is by our own code. There is no spin–orbit coupling, dispersion term, vibrational entropy or narrowing of the gap by vibrations.", "lab_check": {"result": "This kind missed most of the marks that were set before it was compared with measurements. Only its levels passed. The figures are HSE06's, mostly for Si, Ge and GaN, and no gate oxide or silicon nitride was checked.", "levels": "Passed in HSE06 and DD-r²SCAN, and missed in the other two. 55 of 57 were found, and missed by 0.13 eV on average (10% of the gap), and by up to 0.67. DD-r²SCAN's missed by 0.13, HISS's by 0.18 and r²SCAN's by 0.28. Differences within a host missed by 0.14 eV, which is 90% of their mean size, though those over 0.2 eV had the right sign in 93% of pairs. The only three in oxides (Ga₂O₃ and ZnO) were all about 0.4 eV too shallow (34 to 71% of their depth). HSE06's gaps of GaN and AlN are 8% too narrow, and the other hybrids' 5 to 16% too wide. Oxides' gaps may be further off.", "relaxation_energies": "Missed. 20 were too large by 0.17 eV on average (53% of the measured mean), as an offset and not a factor, and the other hybrids' were larger still. In GaN about 0.07 eV of that comes from how the measured ones are defined. Changes within a host were good to 28%, and those over 0.1 eV had the right sign in 96% of pairs. Ten phonon energies were 37% too low, largely as they leave out the ions beyond the cell.", "light": "Missed. All 16 energies were too low, by 0.45 eV on average (17%; DD-r²SCAN's missed by 12% and HISS's by 11%) and by up to 1.3 in ZnO, though changes over 0.2 eV within a host all had the right sign. Ten widths in GaN were within 11% on average, but their order was unreliable.", "cross_sections": "Missed badly. 30 of 44 got a value. The 16 that release under three times their relaxation energy were off by a median factor of 10, and by up to 10⁵. The other 14 were off by a median factor of about 6,000, and by up to 10¹⁰ or more, nearly all too low, as were all 7 at attractive centres.", "barriers": "Missed. The cross-sections' own had a value for only 11, which missed by 0.02 eV on average, or as much as their size. Of the 16 classical barriers on the curves, 8 were under 0.1 eV, and the rest were 0.12 to 2.3 eV. So a high barrier or a small cross-section here doesn't show that the real capture is slow."}, "known_error": "A random sample, of 69 levels of 25 defects, was repeated in HSE06 in a cell about twice as large, at one k-point. In gaps over 2 eV the levels moved by 0.3% of the gap on average, the relaxation energies by 1.5% of their mean and the barriers by 5% of theirs. In narrower gaps those were 1.3%, 7% and 27%, the last mostly in a few cases. Cross-sections typically moved under twofold, but at worst by over 10⁵ (in Ge). By the later, fuller set of those repeats, about one in nine distances between the minima, and one in seven Huang–Rhys factors, moved by 10% or more. Searching 26 crossings in all coordinates changed their barriers by about 20% of their mean, and lowered 5 by over 0.1 eV. In a small cell, VASP's HSE06 repeated 172 sums of the two relaxation energies to 0.3% of their mean in the wider gaps, and to 0.5% in the narrower. In one more it ended in another electronic state, and was 55% higher. A barrier that rests on an extended curve is rough. Searching 61 defects again, with three times the random moves, found a lower state at 7 of their 183 stable charges (4%).", "definitions": "Q is the mass-weighted distance along the straight line from the higher charge's minimum (x = 0) to the lower's (x = 1). A charge's relaxation energy is its energy at the other's structure above its own minimum. Its phonon energy is from the cell's curvature along Q about that minimum, and its Huang–Rhys factor counts the phonons in its relaxation. A barrier on the curves is the least classical energy at which the two states meet, with the carrier at its band's edge. Tunnelling or a crossing off the line can make a real activation energy far lower, and a repulsive centre's field adds to it. Marcus's is (released − λ)²/4λ, for the mean relaxation energy λ, where the two are within twofold. A capture is inverted if it releases more than the final charge's relaxation energy. Light's energies are vertical ones, between the level and that band's edge. They're given where they lie in the gap and both charges keep the carrier on the defect, and don't show that it glows. A width is at half height, for a Gaussian. It takes one vibration along the line for all those in the cell, and so is narrower than they would give wherever soft and stiff ones both take part. A cross-section is for direct capture by many phonons alone, into one final structure, and is the coefficient over √(3kT/m), with the density-of-states mass. It leaves out capture through excited or hydrogen-like states, other vibrations, Auger capture and light, so a real one can be far larger. The carrier is taken to be in its band, though many oxides trap holes by themselves. A host's atom between the sites, with an empty site beside it, has sometimes just swung aside by about 1 Å, with its bonds whole. A small v is a vacancy.", "notes_with_values_in_HSE06_unless_they_name_another_method": ["In this host HSE06 traps a hole with no defect, about 0.13 eV from its band's edge. So a defect binds one only by as much as its level is deeper than that.", "Some of these results are doubtful; see the notes after them."], "band_gap_eV": {"HSE06": 5.66, "DD-r²SCAN": 6.82, "HISS": 6.42, "r²SCAN": 4.67}, "level_above_valence_band_eV": {"HSE06": 1.07, "DD-r²SCAN": 1.85, "HISS": 1.65, "r²SCAN": 0.44}, "distance_between_the_minima_u½Å": {"HSE06": 2.68, "DD-r²SCAN": 2.83, "HISS": 2.83, "r²SCAN": 1.98}, "longest_move_of_an_atom_Å": {"HSE06": 0.15, "DD-r²SCAN": 0.16, "HISS": 0.16, "r²SCAN": 0.11}, "part_of_each_relaxation_energy_from_ions_beyond_the_cell_eV": 0.29, "states": [{"charge": 0, "net_spin_μB": 1, "structure_in_HSE06": "One Zn lies on a 6-fold site of Y, with 5 O at 2.00 to 2.50 Å.", "relaxation_is_a_rough_one_from_an_extended_curve_in": "r²SCAN", "relaxation_energy_eV": {"HSE06": 0.98, "DD-r²SCAN": 1.21, "HISS": 1.28, "r²SCAN": 0.64}, "phonon_energy_meV": {"HSE06": 31, "DD-r²SCAN": 32, "HISS": 33, "r²SCAN": 28}, "Huang_Rhys_factor": {"HSE06": 26.0, "DD-r²SCAN": 33.0, "HISS": 34.0, "r²SCAN": 16.0}}, {"charge": -1, "net_spin_μB": 0, "structure_in_HSE06": "One Zn lies on a 6-fold site of Y, with 6 O at 2.07 to 2.64 Å.", "relaxation_energy_eV": {"HSE06": 1.24, "DD-r²SCAN": 1.34, "HISS": 1.38, "r²SCAN": 0.89}, "phonon_energy_meV": {"HSE06": 34, "DD-r²SCAN": 34, "HISS": 35, "r²SCAN": 37}, "Huang_Rhys_factor": {"HSE06": 32.0, "DD-r²SCAN": 35.0, "HISS": 35.0, "r²SCAN": 20.0}}], "electron_capture": {"reaction": "Zn_Y(0) + e⁻ → Zn_Y(-1)", "centre": "neutral", "energy_released_eV": {"HSE06": 4.58, "DD-r²SCAN": 4.97, "HISS": 4.77, "r²SCAN": 4.23}, "barrier_on_the_curves_eV": {"DD-r²SCAN": "over 2.5"}, "Marcus's_barrier_eV": {"HSE06": "over 2.5", "DD-r²SCAN": "over 2.5", "HISS": 2.23, "r²SCAN": "over 2.5"}, "emitted_light_eV": {"HSE06": 3.35, "DD-r²SCAN": 3.63, "HISS": 3.39, "r²SCAN": 3.33}, "its_width_at_0_K_eV": {"HSE06": 0.55, "DD-r²SCAN": 0.56, "HISS": 0.56, "r²SCAN": 0.51}, "absorbed_light_that_frees_the_carrier_eV": {"HSE06": 5.56, "DD-r²SCAN": 6.18, "HISS": 6.05}, "doubts_on_the_cross_section": "In HSE06 the capture releases over three times its relaxation energy, where one vibration gives far too little, and other routes usually take over.", "direct_multiphonon_cross_section_at_300_K_cm²": {"HSE06": "under 1e-24", "DD-r²SCAN": "under 1e-24", "HISS": "under 1e-24", "r²SCAN": "under 1e-24"}, "in_HSE06": {"coupling_eV_per_u½Å": 0.01, "coupling_taken_at": "Zn_Y(0)", "Sommerfeld_factor_at_300_K": 1.0}}, "hole_capture": {"reaction": "Zn_Y(-1) + h⁺ → Zn_Y(0)", "centre": "attractive", "energy_released_eV": {"HSE06": 1.07, "DD-r²SCAN": 1.85, "HISS": 1.65, "r²SCAN": 0.44}, "barrier_rests_on_an_extended_curve_in": "HSE06, DD-r²SCAN, HISS and r²SCAN", "barrier_on_the_curves_eV": {"HSE06": 0.0, "HISS": 0.03, "r²SCAN": 0.02}, "Marcus's_barrier_eV": {"HSE06": 0.0, "DD-r²SCAN": 0.06, "HISS": 0.02, "r²SCAN": 0.03}, "emitted_light_eV": {"HSE06": 0.1, "DD-r²SCAN": 0.63, "HISS": 0.37}, "its_width_at_0_K_eV": {"DD-r²SCAN": 0.49}, "absorbed_light_that_frees_the_carrier_eV": {"HSE06": 2.31, "DD-r²SCAN": 3.19, "HISS": 3.03, "r²SCAN": 1.34}, "doubts_on_the_cross_section": "A value over 1.5e-14 cm² passes what s-wave scattering allows at 300 K, so it only shows that the capture is very fast.", "direct_multiphonon_cross_section_at_300_K_cm²": {"HSE06": 3.4e-14, "DD-r²SCAN": 2.5e-15, "HISS": 1.5e-14, "r²SCAN": 1.2e-14}, "its_range_among_the_hybrids_in_decades": 1.1, "in_HSE06": {"coupling_eV_per_u½Å": 0.0065, "coupling_taken_at": "Zn_Y(0)", "Sommerfeld_factor_at_300_K": 20.0, "coefficient_at_300_K_cm³_per_s": 2.3e-07, "cross_section_cm²": {"150 K": 7.6e-14, "450 K": 2e-14}, "its_activation_energy_near_300_K_eV": -0.03}}, "agreement_between_methods": {"the_level_lies": {"in the gap's lower half": "HSE06, DD-r²SCAN, HISS and r²SCAN"}, "the_lower_barrier_on_the_curves_is": {"the hole's": "HSE06, DD-r²SCAN, HISS and r²SCAN"}, "the_electron's_capture_is": {"inverted": "HSE06, DD-r²SCAN, HISS and r²SCAN"}, "the_hole's_capture_is": {"inverted": "HSE06, DD-r²SCAN and HISS", "not inverted": "r²SCAN"}, "range_of_λ_among_the_hybrids_as_percent_of_its_mean": 18}, "atoms_in_HSE06": {"orbital_that_takes_the_carrier": "By Löwdin's projections at x = 0.5 and one k-point, which can make like atoms differ, it has 65% on O6 (mostly p), 7% on O8 (mostly p) and 6% on O4 (mostly p), and 2% on the half of the atoms that is furthest from the defect.", "bonds_and_near_distances_that_change_most_Å_from_0_to_-1": ["Y2–O6 2.364 → 2.202", "Y1–O6 2.332 → 2.193", "Y3–O10 2.271 → 2.393", "O9–Y2 2.227 → 2.345", "Y3–O6 2.264 → 2.172", "Y1–O7 2.219 → 2.304"], "columns": "atom | place at x = 0, in Å from the defect's middle | move to x = 1, in Å | moments at x = 0 and 1, in μB | Bader charges likewise", "nearest_atoms": ["Zn1 | 0.00 0.00 0.00 | 0.02 0.08 0.06 | 0.00 0.00 | 1.34 1.35", "O1 | -1.39 -0.95 -1.08 | 0.03 0.01 0.01 | 0.00 0.00 | -1.44 -1.45", "O2 | -1.29 1.12 1.21 | -0.08 -0.01 -0.02 | 0.03 0.00 | -1.43 -1.45", "O3 | 0.97 -1.18 1.59 | -0.01 -0.07 0.00 | 0.03 0.00 | -1.44 -1.46", "O4 | 0.97 1.43 -1.38 | 0.00 -0.01 -0.09 | 0.04 0.00 | -1.44 -1.46", "O5 | 1.52 -1.51 -1.30 | 0.04 -0.03 -0.03 | 0.00 0.00 | -1.46 -1.46", "O6 | 1.64 1.81 1.47 | -0.08 -0.10 -0.02 | 0.78 0.00 | -0.91 -1.46", "Y2 | 2.50 0.01 2.75 | -0.04 0.08 -0.09 | 0.01 0.00 | 2.24 2.24", "O7 | -1.77 1.57 4.10 | 0.02 0.00 -0.01 | 0.00 0.00 | -1.49 -1.49", "O8 | 3.52 3.87 1.32 | 0.05 0.06 0.00 | 0.07 0.00 | -1.45 -1.49", "O9 | 3.55 -1.41 4.09 | 0.00 0.01 0.00 | 0.00 0.00 | -1.49 -1.49", "O10 | 4.01 4.02 -1.57 | -0.01 -0.01 0.02 | 0.00 0.00 | -1.49 -1.49"]}, "curves_in_HSE06": {"columns": "x | Q in u½Å | the cell's energy in eV above its own minimum, of Zn_Y(0) | of Zn_Y(-1). Brackets mark a point that the curve leaves out, as one charge's electrons are changing their state there or before it, and a dash one that wasn't obtained.", "points": ["-1.75 | -4.68 | 2.605 | 6.639", "-1.29 | -3.46 | 1.403 | 4.675", "-0.85 | -2.28 | 0.604 | 3.106", "-0.42 | -1.13 | 0.147 | 1.869", "0.00 | 0.00 | 0.000 | 0.945", "0.25 | 0.67 | 0.050 | 0.539", "0.50 | 1.34 | 0.195 | 0.243", "0.75 | 2.01 | 0.422 | 0.062", "1.00 | 2.68 | (0.683) | 0.000", "1.38 | 3.70 | (0.891) | 0.147", "1.76 | 4.73 | – | 0.610", "2.14 | 5.75 | – | 1.411", "2.53 | 6.80 | – | 2.612"]}, "host_crystal": {"primitive_cell_Å": ["5.3045 5.3045 5.3045", "5.3045 -5.3045 -5.3045", "-5.3045 5.3045 -5.3045"], "supercell_matrix": [[-1, 1, 0], [0, -1, 1], [1, 2, 1]], "nearest_image_Å": 15, "means_over_directions_in_r²SCAN": {"optical_permittivity": 3.75, "static_permittivity": 12.8, "mean_longitudinal_optical_phonon_meV": 74}, "masses_of_one_band_and_valley_in_HSE06": {"electron": {"density_of_states": 0.52, "harmonic_mean": 0.52}, "hole": {"density_of_states": 2.9, "harmonic_mean": 2.5}}}, "notes_on_the_results": {"notes_with_values_in_HSE06_unless_they_name_another_method": ["The search for starts, in HSE06 or r²SCAN, met a state a little under its own lowest Zn_Y(0), at this charge or another, in which the host had rearranged further or another defect had formed. That state wasn't taken as a start.", "In HSE06 the carrier changes its orbital on the defect between the minima. The curves keep to one orbital, so barriers beyond that change are less sure."]}, "run_times": ["HSE06 relaxation and search for lower electronic states in our DFT code, 3 runs (160 atoms): 30 to 43 s each on one H100.", "HSE06 in our DFT code: both charges' relaxations, the points of both curves, and the searches for lower electronic states (160 atoms): 228 s on one H100.", "HSE06 relaxation of the perfect supercell, and band edges in the primitive cell, in our DFT code (160 atoms): 20 s on one H200.", "HSE06 electron–phonon couplings with the band edges in our DFT code (160 atoms): 304 s on one H100.", "DD-r²SCAN in our DFT code: both charges' relaxations, the points of both curves, and the searches for lower electronic states (160 atoms): 311 s on one H100.", "DD-r²SCAN relaxation of the perfect supercell, and band edges in the primitive cell, in our DFT code (160 atoms): 20 s on one H200.", "HISS in our DFT code: both charges' relaxations, the points of both curves, and the searches for lower electronic states (160 atoms): 279 s on one H100.", "HISS relaxation of the perfect supercell, and band edges in the primitive cell, in our DFT code (160 atoms): 37 s on one H200.", "r²SCAN in our DFT code: both charges' relaxations, the points of both curves, and the searches for lower electronic states (160 atoms): 1,246 s on 32 vCPUs (AMD EPYC 9755).", "r²SCAN relaxation of the perfect supercell, and band edges in the primitive cell, in our DFT code (160 atoms): 18 s on 32 vCPUs (AMD EPYC)."]}